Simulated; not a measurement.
{"formula": "La5RuSn2", "space_group": "Pbam", "property": "electric field gradients and quadrupole couplings", "method": {"name": "r²SCAN", "program": "dft", "known_error": "In our tests on 74 crystals, 83 quadrupole couplings of various elements lay typically 10% from the measured ones, and within 25% four times in five, though small ones can be far off."}, "notes": ["The gradients are for atoms at rest. Vzz is the tensor's principal value of largest size. A coupling is the size of eQVzz/h, for the isotope's tabulated quadrupole moment Q (Stone, IAEA, INDC(NDS)-0833, 2021). A site's number counts its element's sites in the structure's order.", "Spin–orbit coupling is left out, which can move the gradients at and beside Sn. In our tests it moved some heavy elements' by next to nothing, and Bi's in Bi₂Se₃ by over half."], "caution": "Some of these results are doubtful; see the notes after them.", "values": {"sites": {"La1": {"Vzz_1e21_V_per_m2": 21.1, "asymmetry": 0.3, "Vzz_axis": "at 89° to its shortest bond (to Sn)", "isotope": "139La", "quadrupole_coupling_size_MHz": 105, "highest_NQR_line_MHz": 22.3}, "La2": {"Vzz_1e21_V_per_m2": 16.2, "asymmetry": 0.28, "Vzz_axis": "towards a neighbouring Ru", "isotope": "139La", "quadrupole_coupling_size_MHz": 80.6, "highest_NQR_line_MHz": 17.1}, "La3": {"Vzz_1e21_V_per_m2": -6.56, "asymmetry": 0.45, "Vzz_axis": "at 77° to its shortest bond (to Ru)", "isotope": "139La", "quadrupole_coupling_size_MHz": 32.7, "highest_NQR_line_MHz": 6.86}, "Ru": {"Vzz_1e21_V_per_m2": 16.3, "asymmetry": 0.38, "isotope": "101Ru", "quadrupole_coupling_size_MHz": 181, "highest_NQR_line_MHz": 52.8}, "Sn": {"Vzz_1e21_V_per_m2": 5.84, "asymmetry": 0.11}}}, "structure": {"cell": {"a": 8.375, "b": 12.643, "c": 4.826}, "sites": [["La", "2a", 0, 0, 0], ["La", "4g", 0.1253, 0.3042, 0], ["La", "4h", 0.1921, 0.5664, 0.5], ["Ru", "2c", 0, 0.5, 0], ["Sn", "4h", 0.0845, 0.8294, 0.5]], "relaxed_in": "r²SCAN", "starting_structure": "a calculated one from the Alexandria database"}, "ground_state": {"method": "r²SCAN", "program": "dft", "energy_above_hull_meV_per_atom": 0, "magnetic_order": "none"}, "notes_on_the_results": {"notes": ["At Ru and Sn, a coarser mesh of k-points may change the gradient by up to a quarter, or by 0.04 × 10²¹ V/m² where it is small."]}, "run_times": {"this_property": ["r²SCAN single point with electric field gradients, 2 runs (16 atoms): 17 s (160 k-points) and 31 s (384 k-points) on 16 vCPUs (AMD EPYC)."]}}